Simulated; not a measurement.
{"formula": "Tl2Tb2HfSe6", "space_group": "C2/m", "property": "band gap", "method": {"name": "HSE06, without phonons or spin–orbit coupling, but for the values that name the coupling", "program": "our DFT code", "known_error": "In our tests on six semiconductors with 4f electrons in the core, HSE06's gap was narrower than the measured one, mostly an edge of absorption, by 0.35 eV on average and by up to 0.6."}, "notes": ["Real 4f levels can lie within the gap, and absorb light below it.", "Coordinates of k are in the reciprocal axes of the conventional cell.", "The remaining notes are on the crystal's structure and ground state.", "Tb is calculated as trivalent, with its 4f electrons held in the core, so their moment and levels are left out. Its PAW file is pslibrary's, regenerated with an added f projector that was set by agreement with VASP.", "The ground state's values with spin–orbit coupling are our DFT code's without it, plus the changes that VASP finds in r²SCAN, since our DFT code can't add it with our PAW files that hold 4f electrons in the core."], "structure": {"cell": {"a": 6.983, "b": 12.061, "c": 8.063, "beta": 107.35}, "sites": [["Tl", "4g", 0, 0.1707, 0], ["Tb", "4h", 0, 0.3326, 0.5], ["Hf", "2c", 0, 0, 0.5], ["Se", "4i", 0.2446, 0, 0.2964], ["Se", "8j", 0.2287, 0.1565, 0.7029]], "relaxed_in": "r²SCAN+rVV10", "starting_structure": "a calculated one from the Alexandria database"}, "values": {"band_gap_eV": 1.68, "gap_type": "indirect", "valence_top_at": "zone-boundary point k = (0, 0, 0.5)", "conduction_bottom_at": "zone-boundary point k = (0, 1, 0)", "least_direct_gap_eV": 2.5, "least_direct_gap_at": "zone-boundary point k = (0, 0, 0.5)", "band_gap_with_spin_orbit_eV": 1.61, "least_direct_gap_with_spin_orbit_eV": 2.37}, "ground_state": {"method": "r²SCAN+rVV10", "program": "our DFT code", "energy_above_hull_meV_per_atom": 23, "band_gap_eV": 1.34, "band_gap_with_spin_orbit_eV": 1.27, "magnetic_order_without_4f_moments": "none"}, "notes_on_the_results": {"notes": ["The gap with spin–orbit coupling is HSE06's, less the 0.07 eV that the coupling takes from the gap in VASP's r²SCAN on this structure. That is only an estimate. The least direct gap with it is estimated in the same way. The coupling can't be added in our DFT code, since our PAW files with 4f electrons in the core are only scalar-relativistic."]}, "run_times": {"this_property": ["Our DFT code, HSE06 single point with band energies (11 atoms, 48 k-points, bands at 6 k-points): 5.7 min on 16 vCPUs (Intel Xeon)."]}}